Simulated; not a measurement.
{"formula": "PuSn2I6", "space_group": "C2/m", "property": "orbital make-up of the electronic states", "method": {"name": "r²SCAN+rVV10, with Löwdin's projections of the states", "program": "our DFT code", "known_error": "In our tests on 61 crystals, our DFT code and VASP agreed within 0.05 eV on a centre and 1 point on a share nine times in ten, but another choice of orbitals often changes a share by 10 to 60% of itself, and typically moves a centre by 0.1 eV, or by 0.3 for an early metal's d and 0.7 for a metal's p."}, "notes": ["Our DFT code projects the states on free atoms' orbitals, made orthogonal by Löwdin's method, and our own script averages over energy, so counts and shares are approximate.", "A shell's centre is the mean energy of the middle 80% of its filled states, over all its element's atoms, and its marks are the means around their 10% and 90% points. Its count includes its share of the bonds, so a formally empty shell has one too.", "Energies are from the Fermi level, and states are counted down to −12 eV, or −17 for Pu 6d, Sn 5s, Sn 5p and I 5p. A shell may have gaps between its marks, so its centre is a mean and needn't be a level. Weight in a distant band can pull a mark far out, and the centre too.", "In reality the 5f states of Pu are much changed by spin–orbit coupling and by correlation, which are left out, so their figures are only a rough guide.", "Densities of states are of both spins, and are converged to about 5%, except beside narrow peaks and in dips. Those at the Fermi level are averaged over about 0.1 eV, so beside a steep edge they take in its tail.", "The rest of the states lies in shells that aren't named, such as most elements' outer s, or in no orbital, as between the atoms. Most metals' empty p shells aren't projected on, so their neighbours' counts and shares take in part of that weight.", "The d shell of Pu is wide enough to take in part of the neighbours' states, so its weight in the filled states and at the Fermi level can be too high.", "These states are calculated without spin–orbit coupling, which would split I 5p and Sn 5p.", "The remaining notes are on the crystal's structure and ground state.", "A partly filled 5f shell has several states in r²SCAN, and a calculation can end in one that is up to 0.1 eV per atom above the lowest, with another gap and another ranking of the magnetic orders. In our tests, r²SCAN's volumes for metals with moments on plutonium ran from 6% too small to 10% too large.", "The ground state's moments on plutonium are the spins alone, without the orbital moments that spin–orbit coupling brings. The real moments on plutonium, and their order, may be quite different, and in many such metals they vanish.", "DFT can miss strong correlation in the 5f bands of plutonium, so the real states at the Fermi level may be quite different.", "Without a U, r²SCAN+rVV10 can turn an insulating oxide or halide with moments into a metal.", "r²SCAN+rVV10 can give a metal moments that are too large, or that the real one lacks, and can choose the wrong order."], "caution": "Some of these results are doubtful; see the notes after them.", "structure": {"cell": {"a": 16.016, "b": 4.523, "c": 10.496, "beta": 101.78}, "sites": [["Pu", "2a", 0, 0, 0], ["Sn", "4i", 0.3321, 0, 0.6651], ["I", "4i", 0.0249, 0, 0.311], ["I", "4i", 0.3106, 0, 0.3572], ["I", "4i", 0.3564, 0, 0.9751]], "relaxed_in": "r²SCAN+rVV10", "starting_structure": "a calculated one from the Alexandria database"}, "values": {"filled_shells": {"Pu 6d": {"electrons_per_atom": 1.6, "centre_eV": null, "lower_mark_eV": null, "upper_mark_eV": -3.1}, "Pu 5f": {"electrons_per_atom": 5.9, "centre_eV": -0.5, "lower_mark_eV": -1.0, "upper_mark_eV": -0.1}, "Sn 5s": {"electrons_per_atom": 2.0, "centre_eV": -7.67, "lower_mark_eV": -9.8, "upper_mark_eV": -2.7}, "Sn 5p": {"electrons_per_atom": 1.7, "centre_eV": null, "lower_mark_eV": null, "upper_mark_eV": -4.2}, "I 5p": {"electrons_per_atom": 5.2, "centre_eV": -4.5, "lower_mark_eV": -5.9, "upper_mark_eV": -3.3}}, "states_at_the_fermi_level_per_eV_per_atom": 0.14, "mean_states_per_eV_per_atom_in_ranges_from_the_fermi_level": {"−1.5 to 0 eV": 0.44, "−0.3 to 0 eV": 1.11, "0 to 0.3 eV": 0.12, "0 to 1.5 eV": 0.96}, "shares_at_the_fermi_level_percent": {"Pu 5f": 90, "Sn 5p": 5, "I 5p": 2, "Pu 6d": 2, "the rest": 1}, "states_at_the_fermi_level_per_eV_per_atom_of_its_element": {"Pu 6d": 0.022, "Pu 5f": 1.1, "Sn 5s": 0.0, "Sn 5p": 0.028, "I 5p": 0.005}}, "ground_state": {"method": "r²SCAN+rVV10", "program": "our DFT code", "energy_above_hull_meV_per_atom": 89, "magnetic_order": "ferromagnetic", "kind_of_order_is_decided_in_this_method": false}, "notes_on_the_results": {"notes": ["Part of Pu 6d lies far down, among the s bands, which pull its lower mark down to −14.7 eV, and can pull its centre too, which comes out at −6.47 eV, so neither is given as a value.", "Part of Sn 5p lies far down, among the s bands, which pull its lower mark down to −13.1 eV, and can pull its centre too, which comes out at −5.89 eV, so neither is given as a value.", "Averaged over about 0.1 eV, the curve that gives the ranges' means has 0.317 at its own Fermi level, so the figures at the Fermi level depend much on how the states are smeared and sampled.", "Within 1.5 eV of the Fermi level the density of states, per eV and atom and averaged over about 0.1 eV, is highest (1.52) at +0.80 eV. Unaveraged, it is under 0.002, as in a gap or a very light band, from about −2.40 to −0.85 eV.", "The remaining notes are on the crystal's structure and ground state.", "The magnetic order is undecided, since the lowest states are too close to rank with confidence.", "Spin–orbit coupling takes the ground state's density of states at the Fermi level from 0.14 to 0.18 per eV per atom."]}, "run_times": {"this_property": ["Our DFT code, r²SCAN+rVV10 single point with density of states (9 atoms, 256 k-points, 1,575-point k-mesh for the density of states, spin-polarised): 2.9 min on 16 vCPUs (AMD EPYC).", "Our DFT code, r²SCAN+rVV10 single point with density of states (9 atoms, 864 k-points, 1,575-point k-mesh for the density of states, spin-polarised): 17 min on 32 vCPUs (Intel Xeon).", "Our DFT code, r²SCAN+rVV10 single point with density of states, with its SCF unconverged (9 atoms, 864 k-points, 1,575-point k-mesh for the density of states, spin-polarised): 7.3 min on 16 vCPUs (AMD EPYC).", "Together these used 12 vCPU-hours."]}}